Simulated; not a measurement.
{"formula": "NaLiPuBr6", "space_group": "P-31c", "property": "magnetic ordering temperature, exchange couplings and magnons", "method": {"name": "r²SCAN+U (U = 1 eV on Pu) fit to collinear orders' energies, with a classical Monte Carlo", "program": "The DFT code and UppASD 6.0.2", "known_error": "Our tests had too few crystals with such spins to give its error."}, "notes": ["These values belong to the calculated collinear order, which may well not be the real one, and another order would have others.", "The couplings are from the energies of collinear orders, with the relaxed crystal held. 9 runs were made, in cells of up to 36 atoms. The k-meshes have 8 to 32 points. The order's distortion, which is averaged out of the structure, is left out of these runs too. It lowers the calculated order, so the model can understate that order's stability and its ordering temperature.", "The Curie–Weiss temperature is much rougher than an ordering temperature, and can have the wrong sign where couplings compete.", "With the same couplings, quantum spins S would have mean-field and Curie–Weiss temperatures (S + 1)/S times as large as these classical ones.", "With a U the couplings and magnons may still be too strong. Classical spins order too low, which can hide that in the temperature.", "The remaining notes are on the crystal's structure and ground state.", "An order of f orbitals can distort a crystal far more here than it really does.", "r²SCAN+U can choose the wrong magnetic order, or give one to a crystal that really has none."], "caution": "Some of these results are doubtful; see the notes after them.", "values": {"curie_temperature_K": null}, "structure": {"cell": {"a": 7.016, "c": 13.07}, "sites": [["Na", "2b", 0, 0, 0], ["Li", "2c", "1/3", "2/3", 0.25], ["Pu", "2d", "2/3", "1/3", 0.25], ["Br", "12i", -0.0016, 0.3506, 0.6306]], "relaxed_in": "r²SCAN+U (U = 1 eV on Pu)", "starting_structure": "a calculated one from the Alexandria database"}, "ground_state": {"method": "r²SCAN+U", "program": "dft", "energy_above_hull_meV_per_atom": 5, "magnetic_order": "ferromagnetic", "kind_of_order_is_decided_in_this_method": false}, "notes_on_the_results": {"notes": ["Because of the f moments of Pu, none of the figures below is given as a value.", "They are fitted to E = −Σ J e·e over pairs of unit vectors, so a positive J favours parallel spins. There are 2 couplings, out to 7.7 Å, which take in those of longer bonds. The fit misses the energies by 0.02 meV per spin, where those energies span 0.46 meV per spin. The spins are Pu 4.0 μB, by the orders' net moments. Spin–orbit coupling is left out, and the functional describes the f moments of Pu badly, so what follows may be far from the truth. One of the orders lies 0.09 meV per spin below the calculated order.", "The chief couplings in meV, each with the first atom's number of such neighbours: Pu–Pu +0.09 (6 at 7.02 Å), −0.02 (6 at 7.69 Å).", "All of one atom's couplings add up to: Pu +0.46 meV.", "Cooled in UppASD, the model ends in another collinear order, 0.10 meV per spin below this order. That gain is 31.3% of the cooled state's energy. In that state the Pu–Pu pairs at 7.69 Å that are parallel in this order have a mean cosine of −1.00.", "In a classical Monte Carlo (UppASD) the cooled state orders at 1.9 K, against 2.6 K in mean field. That state isn't the collinear order that was calculated. The Curie–Weiss temperature is +1.8 K for these classical spins.", "The remaining notes are on the crystal's structure and ground state.", "The ground state's moments on plutonium are the spins alone, without the orbital moments that spin–orbit coupling brings. The real moments on plutonium, and their order, may be quite different, or they may vanish.", "The magnetic order is undecided, since the lowest states are too close to rank with confidence.", "The gap depends on the order: in r²SCAN+U and on the same k-points, another state, with opposed spins and no net moment, has a gap that is 0.06 eV wider.", "An order of the f orbitals strains the crystal by up to 1.2% and shifts atoms by up to 0.05 Å, which is averaged out in the structure that is given."]}, "run_times": {"this_property": ["r²SCAN+U single point, 2 runs (18 atoms, 32 k-points, spin-polarised): 62 s to 4.5 min each on 4 vCPUs.", "r²SCAN+U single point, 7 runs (36 atoms, spin-polarised): from 44 s (8 k-points) to 1.7 min (12 k-points) on 16 vCPUs (Intel Xeon), summing to 9.2 min.", "UppASD, classical Heisenberg Monte Carlo temperature scan with the model's ground state (2 spins and 12 couplings per cell, supercells of some thousands of spins): 25 s on 16 vCPUs (AMD EPYC).", "Together these used 2.9 vCPU-hours."]}}